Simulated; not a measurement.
{"material": "GaAs/Ge₀.₉₆₈₇₅Sn₀.₀₃₁₂₅ on Ge(110)", "family": "junctions between semiconductors of different families", "design": {"substrate": "Ge", "face": "110", "first": "GaAs", "second": "Ge0.96875Sn0.03125"}, "junction": "GaAs/Ge₀.₉₆₈₇₅Sn₀.₀₃₁₂₅ on Ge(110)", "substrate": "Ge", "face": "110", "method": "VASP. Each layer is strained to the substrate's lattice and relaxed in r²SCAN+rVV10. Its band edges are HSE06's, plus the shift that spin–orbit coupling gives the valence edge in r²SCAN. A superlattice of the two, relaxed in r²SCAN, lines them up. An alloy's conduction edge is the centre of its lowest unfolded valley. Its valence edge comes from the centre of its cell's three top levels, split again by the standard three-band formula, with its parents' calculated splitting under this strain and the cell's own strength of spin–orbit coupling.", "check_against_measurements": {"summary": "Against 14 measured junctions between families, the barrier for holes missed by 0.38 eV on average and by up to 0.75. Ten have germanium or its tin alloy as one side, six of them from one laboratory, and all ten steps came out too large in size. Only two join a III–V to a II–VI, and both came out about 0.2 eV too small. The other two, with silicon and copper chloride, came out 0.6 eV too small, and silicon-rich layers were left out of these rules after that was seen. Ten were measured on (001), where the offset depends on the interface's make-up, and all were calculated on (110). Barriers for electrons missed by 0.34 on average, their changes were no better than predicting none, and the gaps weren't scored.", "properties": {"barrier for holes": {"bar": "missed, with values 0.38 eV off on average against a bar of 0.34, though its error in a change is 0.17 where predicting no change has 0.49", "least_change_taken_as_resolved": "0.65 eV"}}, "failed": {"barrier for electrons": "an error in a change of 0.34 eV, against a bar of 0.17 and 0.33 for predicting no change"}}, "limits": "The atoms are at rest and the interfaces abrupt. Each layer is taken as coherent and uniform, whether or not it could be grown so. This method's gaps are mostly too small, by up to about 0.3 eV in cubic III–V compounds, 0.5 in cubic II–VI ones and 0.9 in ZnO, so it can close a narrow gap that is really open. Real interfaces between families mix and dope each other, which is left out. Against the centre of the top levels in cells of 256 atoms, in r²SCAN without spin–orbit coupling, an alloy's valence edge was mostly within 0.04 eV, but up to 0.12 too low in alloys of very unlike anions, whose highest, partly localised level lay up to 0.18 above it. The small cell also mixes the valleys, so the conduction edge can lie 0.3 eV above the cell's lowest level, and is then uncertain by about 0.1.", "definition": "A barrier is the step in energy that a carrier meets in passing from the first layer into the second, as the mean of the superlattice's two interfaces. For electrons it is the second layer's conduction edge less the first's, and for holes the first layer's valence edge less the second's.", "barriers_eV": {"HSE06": {"electrons": -0.076, "holes": -0.662}, "HSE06 with spin–orbit coupling": {"electrons": -0.076, "holes": -0.651}}, "alignment_as_calculated": "of type I, with both carriers in the second layer, though its smaller barrier is near enough to zero for the method's error to change the type", "first_layer": {"material": "GaAs", "cell": "four atoms", "unstrained_a_by_Vegards_law_A": 5.651, "mean_strain_in_plane_percent": -0.02, "strain_along_growth_axis_percent": 0.01, "mean_tensile_stress_in_plane_GPa": -0.1, "mean_bond_lengths_A": {"Ga–As": 2.447}, "band_gap_eV": {"HSE06": 1.414, "HSE06 with spin–orbit coupling": 1.306}, "HSE06_valleys_above_conduction_edge_eV": {"Γ": [0.0], "L": [0.35, 0.35, 0.35, 0.35], "Δ": [0.62, 0.62, 0.62], "X": [0.65, 0.65, 0.65]}, "r2SCAN_splitting_of_top_two_valence_bands_eV": 0.001, "structure_before_relaxing": {"cell_A": [[3.995, 0.0, 0.0], [0.0, 5.65, 0.0], [0.0, 0.0, 3.996]], "symbols": ["Ga", "As", "Ga", "As"], "positions_A": [[0.0, 0.0, 0.999], [0.0, 1.412, 2.997], [1.998, 2.825, 2.997], [1.998, 4.238, 0.999]]}, "structure_after_relaxing": {"cell_A": [[3.995, 0.0, 0.0], [0.0, 5.65, 0.0], [0.0, 0.0, 3.996]], "symbols": ["Ga", "As", "Ga", "As"], "positions_A": [[0.0, 0.0, 0.999], [0.0, 1.412, 2.997], [1.998, 2.825, 2.997], [1.998, 4.238, 0.999]]}}, "second_layer": {"material": "Ge0.96875Sn0.03125", "cell": "one special quasirandom structure of 32 atoms", "unstrained_a_by_Vegards_law_A": 5.678, "mean_strain_in_plane_percent": -0.49, "strain_along_growth_axis_percent": 0.32, "mean_tensile_stress_in_plane_GPa": -0.9, "mean_bond_lengths_A": {"Ge–Ge": 2.446, "Ge–Sn": 2.568}, "band_gap_eV": {"HSE06": 0.677, "HSE06 with spin–orbit coupling": 0.579}, "HSE06_valleys_above_conduction_edge_eV": {"L": [0.09, 0.09, 0.0, 0.0], "Γ": [0.05], "Δ": [0.32, 0.32, 0.27], "X": [0.48, 0.48, 0.4]}, "splitting_of_top_two_valence_bands_from_its_parents_under_this_strain_eV": 0.041, "small_cells_own_highest_level_above_the_valence_edge_eV": -0.001, "structure_before_relaxing": {"cell_A": [[7.99, 0.0, 0.0], [0.0, 11.3, 0.0], [0.0, 0.0, 8.054]], "symbols": ["Ge", "Ge", "Ge", "Ge", "Ge", "Ge", "Ge", "Ge", "Ge", "Ge", "Ge", "Ge", "Ge", "Ge", "Ge", "Ge", "Ge", "Ge", "Ge", "Ge", "Ge", "Ge", "Ge", "Ge", "Ge", "Ge", "Ge", "Ge", "Ge", "Sn", "Ge", "Ge"], "positions_A": [[0.0, 0.0, 1.007], [0.0, 1.412, 3.02], [1.998, 2.825, 3.02], [1.998, 4.238, 1.007], [0.0, 0.0, 5.034], [0.0, 1.412, 7.047], [1.998, 2.825, 7.047], [1.998, 4.238, 5.034], [0.0, 5.65, 1.007], [0.0, 7.062, 3.02], [1.998, 8.475, 3.02], [1.998, 9.888, 1.007], [0.0, 5.65, 5.034], [0.0, 7.062, 7.047], [1.998, 8.475, 7.047], [1.998, 9.888, 5.034], [3.995, 0.0, 1.007], [3.995, 1.412, 3.02], [5.993, 2.825, 3.02], [5.993, 4.238, 1.007], [3.995, 0.0, 5.034], [3.995, 1.412, 7.047], [5.993, 2.825, 7.047], [5.993, 4.238, 5.034], [3.995, 5.65, 1.007], [3.995, 7.062, 3.02], [5.993, 8.475, 3.02], [5.993, 9.888, 1.007], [3.995, 5.65, 5.034], [3.995, 7.062, 7.047], [5.993, 8.475, 7.047], [5.993, 9.888, 5.034]]}, "structure_after_relaxing": {"cell_A": [[7.99, 0.0, 0.0], [0.0, 11.3, 0.0], [0.0, 0.0, 8.055]], "symbols": ["Ge", "Ge", "Ge", "Ge", "Ge", "Ge", "Ge", "Ge", "Ge", "Ge", "Ge", "Ge", "Ge", "Ge", "Ge", "Ge", "Ge", "Ge", "Ge", "Ge", "Ge", "Ge", "Ge", "Ge", "Ge", "Ge", "Ge", "Ge", "Ge", "Sn", "Ge", "Ge"], "positions_A": [[0.0, 0.027, 1.023], [-0.0, 1.409, 3.021], [1.981, 2.804, 3.021], [1.981, 4.211, 1.023], [-0.0, 0.027, 5.018], [0.0, 1.411, 7.048], [1.998, 2.827, 7.048], [1.981, 4.211, 5.018], [-0.0, 5.656, 1.007], [0.0, 7.059, 3.021], [1.996, 8.475, 3.021], [1.982, 9.908, 1.022], [-0.0, 5.656, 5.034], [-0.0, 7.069, 7.048], [1.914, 8.555, 7.048], [1.982, 9.908, 5.019], [3.995, 0.004, 1.007], [3.995, 1.409, 3.021], [6.01, 2.804, 3.021], [6.009, 4.211, 1.023], [3.995, 0.004, 5.034], [3.995, 1.41, 7.048], [5.993, 2.827, 7.048], [6.009, 4.211, 5.018], [3.995, 5.575, 1.093], [3.995, 7.052, 3.021], [5.994, 8.475, 3.021], [6.009, 9.908, 1.022], [3.995, 5.575, 4.948], [3.995, 7.057, 7.048], [6.077, 8.555, 7.048], [6.009, 9.908, 5.019]]}}, "superlattice_before_relaxing": {"cell_A": [[7.99, 0.0, 0.0], [0.0, 11.3, 0.0], [0.0, 0.0, 32.096]], "symbols": ["Ga", "As", "Ga", "As", "Ga", "As", "Ga", "As", "Ga", "As", "Ga", "As", "Ga", "As", "Ga", "As", "Ga", "As", "Ga", "As", "Ga", "As", "Ga", "As", "Ga", "As", "Ga", "As", "Ga", "As", "Ga", "As", "Ga", "As", "Ga", "As", "Ga", "As", "Ga", "As", "Ga", "As", "Ga", "As", "Ga", "As", "Ga", "As", "Ga", "As", "Ga", "As", "Ga", "As", "Ga", "As", "Ga", "As", "Ga", "As", "Ga", "As", "Ga", "As", "Ge", "Ge", "Ge", "Ge", "Ge", "Ge", "Ge", "Ge", "Ge", "Ge", "Ge", "Ge", "Ge", "Ge", "Ge", "Ge", "Ge", "Ge", "Ge", "Ge", "Ge", "Ge", "Ge", "Ge", "Ge", "Ge", "Ge", "Ge", "Ge", "Sn", "Ge", "Ge", "Ge", "Ge", "Ge", "Ge", "Ge", "Ge", "Ge", "Ge", "Ge", "Ge", "Ge", "Ge", "Ge", "Ge", "Ge", "Ge", "Ge", "Ge", "Ge", "Ge", "Ge", "Ge", "Ge", "Ge", "Ge", "Ge", "Ge", "Ge", "Ge", "Sn", "Ge", "Ge"], "positions_A": [[7.99, 0.0, 0.999], [7.99, 1.412, 2.997], [1.998, 2.825, 2.997], [1.998, 4.238, 0.999], [7.99, 0.0, 4.995], [7.99, 1.412, 6.993], [1.998, 2.825, 6.993], [1.998, 4.238, 4.995], [7.99, 0.0, 8.992], [7.99, 1.412, 10.99], [1.998, 2.825, 10.99], [1.998, 4.238, 8.992], [7.99, 0.0, 12.988], [7.99, 1.412, 14.986], [1.998, 2.825, 14.986], [1.998, 4.238, 12.988], [7.99, 5.65, 0.999], [7.99, 7.062, 2.997], [1.998, 8.475, 2.997], [1.998, 9.888, 0.999], [7.99, 5.65, 4.995], [7.99, 7.062, 6.993], [1.998, 8.475, 6.993], [1.998, 9.888, 4.995], [7.99, 5.65, 8.992], [7.99, 7.062, 10.99], [1.998, 8.475, 10.99], [1.998, 9.888, 8.992], [7.99, 5.65, 12.988], [7.99, 7.062, 14.986], [1.998, 8.475, 14.986], [1.998, 9.888, 12.988], [3.995, 0.0, 0.999], [3.995, 1.412, 2.997], [5.993, 2.825, 2.997], [5.993, 4.238, 0.999], [3.995, 0.0, 4.995], [3.995, 1.412, 6.993], [5.993, 2.825, 6.993], [5.993, 4.238, 4.995], [3.995, 0.0, 8.992], [3.995, 1.412, 10.99], [5.993, 2.825, 10.99], [5.993, 4.238, 8.992], [3.995, 0.0, 12.988], [3.995, 1.412, 14.986], [5.993, 2.825, 14.986], [5.993, 4.238, 12.988], [3.995, 5.65, 0.999], [3.995, 7.062, 2.997], [5.993, 8.475, 2.997], [5.993, 9.888, 0.999], [3.995, 5.65, 4.995], [3.995, 7.062, 6.993], [5.993, 8.475, 6.993], [5.993, 9.888, 4.995], [3.995, 5.65, 8.992], [3.995, 7.062, 10.99], [5.993, 8.475, 10.99], [5.993, 9.888, 8.992], [3.995, 5.65, 12.988], [3.995, 7.062, 14.986], [5.993, 8.475, 14.986], [5.993, 9.888, 12.988], [0.0, 0.027, 17.008], [0.0, 1.409, 19.006], [1.981, 2.804, 19.006], [1.981, 4.211, 17.008], [0.0, 0.027, 21.003], [0.0, 1.411, 23.033], [1.998, 2.827, 23.033], [1.981, 4.211, 21.003], [0.0, 5.656, 16.993], [0.0, 7.059, 19.006], [1.996, 8.475, 19.006], [1.982, 9.908, 17.007], [0.0, 5.656, 21.019], [0.0, 7.069, 23.033], [1.914, 8.555, 23.033], [1.982, 9.908, 21.004], [3.995, 0.004, 16.992], [3.995, 1.409, 19.006], [6.01, 2.804, 19.006], [6.009, 4.211, 17.008], [3.995, 0.004, 21.02], [3.995, 1.41, 23.033], [5.993, 2.827, 23.033], [6.009, 4.211, 21.003], [3.995, 5.575, 17.078], [3.995, 7.052, 19.006], [5.994, 8.475, 19.006], [6.009, 9.908, 17.007], [3.995, 5.575, 20.933], [3.995, 7.057, 23.033], [6.077, 8.555, 23.033], [6.009, 9.908, 21.004], [0.0, 0.027, 25.064], [0.0, 1.409, 27.061], [1.981, 2.804, 27.061], [1.981, 4.211, 25.064], [0.0, 0.027, 29.059], [0.0, 1.411, 31.089], [1.998, 2.827, 31.089], [1.981, 4.211, 29.059], [0.0, 5.656, 25.048], [0.0, 7.059, 27.061], [1.996, 8.475, 27.061], [1.982, 9.908, 25.063], [0.0, 5.656, 29.074], [0.0, 7.069, 31.089], [1.914, 8.555, 31.089], [1.982, 9.908, 29.06], [3.995, 0.004, 25.047], [3.995, 1.409, 27.061], [6.01, 2.804, 27.061], [6.009, 4.211, 25.064], [3.995, 0.004, 29.075], [3.995, 1.41, 31.089], [5.993, 2.827, 31.089], [6.009, 4.211, 29.059], [3.995, 5.575, 25.134], [3.995, 7.052, 27.061], [5.994, 8.475, 27.061], [6.009, 9.908, 25.063], [3.995, 5.575, 28.989], [3.995, 7.057, 31.089], [6.077, 8.555, 31.089], [6.009, 9.908, 29.06]]}, "superlattice_after_relaxing": {"cell_A": [[7.99, 0.0, 0.0], [0.0, 11.3, 0.0], [0.0, 0.0, 32.096]], "symbols": ["Ga", "As", "Ga", "As", "Ga", "As", "Ga", "As", "Ga", "As", "Ga", "As", "Ga", "As", "Ga", "As", "Ga", "As", "Ga", "As", "Ga", "As", "Ga", "As", "Ga", "As", "Ga", "As", "Ga", "As", "Ga", "As", "Ga", "As", "Ga", "As", "Ga", "As", "Ga", "As", "Ga", "As", "Ga", "As", "Ga", "As", "Ga", "As", "Ga", "As", "Ga", "As", "Ga", "As", "Ga", "As", "Ga", "As", "Ga", "As", "Ga", "As", "Ga", "As", "Ge", "Ge", "Ge", "Ge", "Ge", "Ge", "Ge", "Ge", "Ge", "Ge", "Ge", "Ge", "Ge", "Ge", "Ge", "Ge", "Ge", "Ge", "Ge", "Ge", "Ge", "Ge", "Ge", "Ge", "Ge", "Ge", "Ge", "Ge", "Ge", "Sn", "Ge", "Ge", "Ge", "Ge", "Ge", "Ge", "Ge", "Ge", "Ge", "Ge", "Ge", "Ge", "Ge", "Ge", "Ge", "Ge", "Ge", "Ge", "Ge", "Ge", "Ge", "Ge", "Ge", "Ge", "Ge", "Ge", "Ge", "Ge", "Ge", "Ge", "Ge", "Sn", "Ge", "Ge"], "positions_A": [[7.99, 0.018, 0.986], [7.99, 1.325, 3.045], [1.99, 2.727, 3.02], [1.978, 4.162, 1.033], [7.99, -0.089, 5.024], [7.99, 1.335, 7.011], [1.997, 2.75, 6.996], [1.999, 4.167, 5.001], [7.99, -0.074, 9.007], [7.99, 1.335, 11.007], [1.997, 2.746, 10.99], [1.997, 4.16, 8.994], [7.99, -0.089, 12.999], [7.99, 1.365, 14.978], [1.997, 2.799, 15.025], [1.998, 4.149, 12.984], [7.99, 5.629, 0.964], [7.99, 6.978, 3.007], [1.996, 8.389, 2.994], [1.981, 9.877, 1.028], [7.99, 5.577, 5.009], [7.99, 6.988, 7.008], [1.997, 8.4, 6.999], [1.999, 9.805, 4.995], [7.99, 5.575, 9.005], [7.99, 6.985, 11.007], [1.998, 8.399, 10.991], [1.997, 9.813, 8.994], [7.99, 5.559, 13.001], [7.99, 7.018, 14.98], [2.001, 8.446, 15.024], [1.997, 9.803, 12.986], [3.995, -0.01, 0.96], [3.995, 1.327, 3.014], [6.0, 2.727, 3.02], [6.013, 4.162, 1.033], [3.995, -0.08, 5.009], [3.995, 1.337, 7.005], [5.994, 2.75, 6.996], [5.991, 4.167, 5.001], [3.995, -0.074, 9.004], [3.995, 1.334, 11.006], [5.993, 2.746, 10.99], [5.993, 4.16, 8.994], [3.995, -0.089, 13.002], [3.995, 1.366, 14.985], [5.993, 2.799, 15.025], [5.992, 4.149, 12.984], [3.995, 5.545, 1.087], [3.995, 6.977, 3.055], [5.994, 8.389, 2.994], [6.01, 9.877, 1.028], [3.995, 5.58, 5.045], [3.995, 6.992, 7.031], [5.993, 8.4, 6.999], [5.991, 9.805, 4.995], [3.995, 5.573, 9.013], [3.995, 6.986, 11.006], [5.993, 8.399, 10.991], [5.993, 9.813, 8.994], [3.995, 5.559, 12.992], [3.995, 7.017, 14.959], [5.989, 8.446, 15.024], [5.993, 9.803, 12.986], [0.0, 0.006, 17.021], [0.0, 1.493, 18.963], [1.987, 2.901, 18.992], [1.998, 4.268, 16.968], [-0.0, 0.116, 20.979], [-0.0, 1.493, 23.015], [1.999, 2.908, 23.031], [1.979, 4.285, 20.999], [-0.0, 5.677, 17.035], [-0.0, 7.15, 19.001], [1.996, 8.565, 19.018], [2.001, 9.904, 16.973], [-0.0, 5.732, 21.005], [-0.0, 7.147, 23.018], [1.914, 8.634, 23.03], [1.98, 9.993, 21.009], [3.995, 0.019, 17.04], [3.995, 1.5, 18.999], [6.004, 2.901, 18.992], [5.992, 4.268, 16.968], [3.995, 0.086, 21.009], [3.995, 1.489, 23.022], [5.992, 2.908, 23.031], [6.011, 4.285, 20.999], [3.995, 5.681, 17.003], [3.995, 7.15, 18.955], [5.994, 8.565, 19.018], [5.99, 9.904, 16.973], [3.995, 5.646, 20.877], [3.995, 7.13, 22.989], [6.077, 8.634, 23.03], [6.011, 9.993, 21.009], [-0.0, 0.104, 25.042], [-0.0, 1.488, 27.038], [1.981, 2.886, 27.059], [1.982, 4.292, 25.06], [0.0, 0.117, 29.038], [0.0, 1.441, 31.099], [1.998, 2.852, 31.043], [1.98, 4.304, 29.055], [-0.0, 5.736, 25.032], [0.0, 7.139, 27.042], [1.996, 8.554, 27.061], [1.982, 9.985, 25.06], [0.0, 5.751, 29.057], [0.0, 7.1, 31.107], [1.917, 8.58, 31.048], [1.98, 9.997, 29.057], [3.995, 0.083, 25.033], [3.995, 1.489, 27.042], [6.01, 2.886, 27.059], [6.009, 4.292, 25.06], [3.995, 0.092, 29.054], [3.995, 1.44, 31.096], [5.993, 2.852, 31.043], [6.01, 4.304, 29.055], [3.995, 5.659, 25.105], [3.995, 7.132, 27.039], [5.995, 8.554, 27.061], [6.008, 9.985, 25.06], [3.995, 5.667, 28.974], [3.995, 7.076, 31.128], [6.074, 8.58, 31.048], [6.01, 9.997, 29.057]]}, "run_times": ["r²SCAN+rVV10 relaxation of a strained layer in VASP, 2 runs (4 to 32 atoms): 59 to 2,296 s each on 16 vCPUs (AMD EPYC).", "r²SCAN and HSE06 levels of a strained layer in VASP, 2 runs (4 to 32 atoms): 190 to 4,243 s each on 16 vCPUs (AMD EPYC).", "r²SCAN levels of a strained layer, without and with spin–orbit coupling, in VASP, 2 runs (4 to 32 atoms): 41 to 1,280 s each on 16 vCPUs (AMD EPYC, Intel Xeon).", "r²SCAN relaxation of the superlattice in VASP (128 atoms): 1,442 s on 60 vCPUs (AMD EPYC)."]}